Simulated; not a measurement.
{"formula": "SrAl2As2O7", "space_group": "R32", "property": "Bader charges", "method": {"name": "r²SCAN, with Bader's analysis of the density", "program": "our DFT code", "known_error": "In our tests on over 100 crystals, our DFT code's and VASP's mean charges of an element differed by 0.01 e in the median, and by about 0.3 e at most, in perchlorates, where our DFT code's match a calculation with all the electrons."}, "notes": ["Sites are numbered by element in the order of the structure's list, and are given only where an element's atoms differ by 0.05 e or more.", "A Bader charge is not an oxidation state: in a salt it's usually smaller, and in an alloy it also counts how the atoms share the space.", "Our own script averages the atoms' charges, and gives any maximum of the density on a bond between two like atoms of a non-metal or metalloid to those atoms.", "The remaining notes are on the crystal's structure and ground state.", "The gap in r²SCAN is typically 20 to 30% too narrow, by our tests."], "values": {"mean_charges_e": {"Sr": 1.72, "Al": 2.56, "As": 1.77, "O": -1.49}, "charges_of_unlike_sites_e": {"O1": -1.69, "O2": -1.45}, "mean_basin_volumes_Å3": {"Sr": 18.3, "Al": 3.5, "As": 18.9, "O": 17.3}}, "structure": {"cell": {"a": 5.2, "c": 23.623}, "sites": [["Sr", "3a", 0, 0, 0], ["Al", "6c", 0, 0, 0.4283], ["As", "6c", 0, 0, 0.2284], ["O", "3b", 0, 0, 0.5], ["O", "18f", 0.0123, 0.4052, 0.9334]], "relaxed_in": "r²SCAN", "starting_structure": "a calculated one from the Open Quantum Materials Database"}, "ground_state": {"method": "r²SCAN", "program": "our DFT code", "energy_above_hull_meV_per_atom": 1, "magnetic_order": "none"}, "run_times": {"this_property": ["Our DFT code, r²SCAN single point with Bader charges (12 atoms, 196 k-points): 15 s on 4 vCPUs (AMD EPYC)."]}}